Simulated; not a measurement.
{"formula": "C8H24MnN2Se10Sn4", "space_group": "I-4", "property": "surface energy and band edges", "of": {"face": "(0 0 1)", "terminations": ["4 H, with 2 Se at 0.40 Å beneath it as cut", "Sn2H4, with 2 C at 0.60 Å beneath it as cut"]}, "method": {"name": "r²SCAN+rVV10 on a slab", "program": "dft"}, "notes": ["The cut breaks 4.1 Sn–Se (2.48 to 2.56 Å) bonds per nm², for the two new faces together.", "The slab's two sides differ, so its energy and stress are their means, and any pair of numbers is in the order of the terminations.", "The slab is bare and stoichiometric. A learned potential (PET-OMat) chose its cut and starting positions, from which r²SCAN+rVV10 relaxed it, with its middle held.", "The values leave out spin–orbit coupling.", "The remaining notes are on the crystal's structure and ground state.", "Without a U, the gap in r²SCAN+rVV10 of a compound with moments on an open d shell can be several times too narrow.", "r²SCAN+rVV10 can choose the wrong magnetic order, or give one to a crystal that really has none."], "caution": "Some of these results are doubtful; see the notes after them.", "values": {"mean_surface_energy_J_per_m2": null, "ionisation_energy_eV": null, "electron_affinity_eV": null}, "structure": {"cell": {"a": 9.835, "c": 15.335}, "sites": [["N", "2a", 0, 0, 0], ["N", "2c", 0, 0.5, 0.25], ["H", "8g", 0.0284, 0.149, 0.0961], ["H", "8g", 0.0512, 0.3611, 0.1517], ["H", "8g", 0.0585, 0.7046, 0.2355], ["H", "8g", 0.0699, 0.1353, 0.9028], ["H", "8g", 0.0908, 0.3752, 0.3453], ["H", "8g", 0.095, 0.8087, 0.0143], ["Mn", "2b", 0, 0, 0.5], ["Sn", "8g", 0.0829, 0.3117, 0.6567], ["C", "8g", 0.0361, 0.6182, 0.1934], ["C", "8g", 0.0549, 0.8887, 0.0562], ["Se", "4f", 0, 0.5, 0.5547], ["Se", "8g", 0.1101, 0.7832, 0.7485], ["Se", "8g", 0.1293, 0.8069, 0.4292]], "relaxed_in": "r²SCAN+rVV10", "starting_structure": "a measured one from the Crystallography Open Database", "slab": {"atoms": 294, "thickness_A": 23.0, "surface_cell": {"a": 13.91, "b": 13.91, "gamma": 90.0}}}, "ground_state": {"method": "r²SCAN+rVV10", "program": "dft", "energy_above_hull_meV_per_atom": 66, "magnetic_order": "antiferromagnetic"}, "notes_on_the_results": {"notes": ["The slab, or the cell that it's set against, may not have kept the crystal's state of spins and orbitals, since the slab has under a quarter of that cell's gap. So its figures are unreliable, and none is given as a value.", "The remaining notes are on the crystal's structure and ground state.", "The spins lie 9.8 Å or more apart and hardly couple, so they would be paramagnetic at all but the lowest temperatures."], "on_the_method": {"known_error": "None applies, since it gives no value."}}, "run_times": {"this_property": ["The learned potential PET-OMat, first guess at the structure, which DFT may not use (98 atoms): 27 s on 4 vCPUs (Intel Xeon).", "The learned potential PET-OMat, screening and relaxations of candidate slabs, 7 runs: from 9 s (at most 96 atoms) to 20 min (at most 200 atoms, 1 face) on 16 vCPUs, summing to 66 min.", "r²SCAN+rVV10 single point, 18 runs (spin-polarised): from 23 s (98 atoms, 2×2×2 k-mesh) to 8.9 min (98 atoms, 168 k-points) on 16 vCPUs, summing to 77 min.", "r²SCAN+rVV10 single point, 5 runs (spin-polarised, cell with vacuum): from 8.5 min to 26 min (both of those: 294 atoms, 16 k-points) on 32 vCPUs, summing to 77 min.", "r²SCAN+rVV10 relaxation in a fixed cell, 4 runs (spin-polarised, cell with vacuum): from 2.5 min (98 atoms, 4 k-points, 6 steps) to 10 min (196 atoms, 4 k-points, 13 steps) on 16 vCPUs (AMD EPYC), summing to 29 min.", "r²SCAN+rVV10 relaxation in a fixed cell (294 atoms, 9 k-points, spin-polarised, cell with vacuum, 17 steps): 22 min on 32 vCPUs (AMD EPYC).", "r²SCAN+rVV10 single point with band energies, 2 runs (spin-polarised): 29 s (98 atoms, 8 k-points, bands at 1 k-point) and 16 min (196 atoms, 9 k-points, bands at 14 k-points, cell with vacuum) on 16 vCPUs.", "r²SCAN+rVV10 single point with band energies (294 atoms, 16 k-points, bands at 14 k-points, spin-polarised, cell with vacuum): 23 min on 32 vCPUs (Intel Xeon).", "HSE06 single point (98 atoms, 4 k-points, spin-polarised): 56 s on 32 vCPUs (AMD EPYC).", "HSE06 single point, out of memory (196 atoms, 4 k-points, spin-polarised, cell with vacuum): 30 s on 16 vCPUs (AMD EPYC).", "Together these used 116 vCPU-hours.", "These runs were for 6 cuts of its faces together."]}}